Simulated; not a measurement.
{"formula": "CaY2ZrO6", "space_group": "R3", "property": "dielectric response", "method": {"name": "r²SCAN perturbation theory, at 0 K", "program": "dft", "known_error": "In our tests against measurements, in r²SCAN, electronic permittivities under 5, in transition metals' compounds, were typically 10% off (4 crystals), and static ones under 20 were 4% off (85, mostly measured at room temperature)."}, "notes": ["The indices and the reflectance, at normal incidence, hold well below the gap and above the vibrations, and the polarisability is by Clausius and Mossotti's relation. A single permittivity is a mean over directions, and the single index and the reflectance follow from the mean electronic permittivity. The principal indices are listed lowest first, and the birefringence is their spread.", "Tensors have x along a and y in the plane of a and b, and a Born tensor is that of the atom at its site's listed position, with a row for each direction of the field. An element's sites are numbered in the structure's order.", "The listed frequencies are harmonic, at Γ and transverse, with each degenerate set given once. Stability away from Γ wasn't calculated.", "The static permittivity is for a cell that keeps its shape, so it leaves out any part from a piezoelectric strain.", "The remaining notes are on the crystal's structure and ground state.", "The gap in r²SCAN is typically 20 to 30% too narrow, by our tests."], "values": {"static_permittivity": 15.0, "electronic_permittivity": 3.87, "ionic_permittivity": 11.1, "refractive_index": 1.97, "principal_refractive_indices": [1.93, 1.985, 1.985], "birefringence": 0.055, "reflectance_below_the_gap": 0.106, "electronic_polarisability_Å3_per_formula_unit": 16.4, "static_permittivity_tensor": [[14.8, 0, 0], [0, 14.8, 0], [0, 0, 15.3]], "electronic_permittivity_tensor": [[3.94, 0, 0], [0, 3.94, 0], [0, 0, 3.73]], "born_charges_e": [{"site": "Ca", "mean": 2.51, "tensor": [[2.57, 0.13, 0], [-0.13, 2.57, 0], [0, 0, 2.41]]}, {"site": "Y1", "mean": 3.71, "tensor": [[4.07, -0.15, 0], [0.15, 4.07, 0], [0, 0, 2.99]]}, {"site": "Y2", "mean": 3.88, "tensor": [[3.76, -0.1, 0], [0.1, 3.76, 0], [0, 0, 4.13]]}, {"site": "Zr", "mean": 4.83, "tensor": [[5.0, 0.16, 0], [-0.16, 5.0, 0], [0, 0, 4.5]]}, {"site": "O1", "mean": -2.5, "tensor": [[-3.01, -0.08, 0.66], [-0.08, -2.27, -0.38], [0.82, -0.44, -2.21]]}, {"site": "O2", "mean": -2.48, "tensor": [[-2.9, 0.31, 0.13], [0.33, -2.08, 0.35], [0.1, 0.37, -2.46]]}], "infrared_active_frequencies_cm-1": [153, 188, 219, 229, 245, 253, 275, 309, 312, 325, 376, 386, 412, 440, 462, 496, 583, 631], "permittivity_that_each_adds": [0.0, 0.07, 0.08, 0.21, 2.38, 0.91, 0.44, 3.14, 0.46, 0.04, 1.67, 0.7, 0.47, 0.19, 0.27, 0.05, 0.0, 0.0], "other_optical_frequencies_cm-1": [], "highest_polar_longitudinal_frequency_cm-1": 658}, "structure": {"cell": {"a": 5.707, "c": 14.949}, "sites": [["Ca", "3a", 0, 0, 0], ["Y", "3a", 0, 0, 0.2188], ["Y", "3a", 0, 0, 0.7207], ["Zr", "3a", 0, 0, 0.5086], ["O", "9b", 0.01, 0.3697, 0.7807], ["O", "9b", 0.0586, 0.6748, 0.2741]], "relaxed_in": "r²SCAN", "starting_structure": "a calculated one from the Alexandria database"}, "ground_state": {"method": "r²SCAN", "program": "dft", "energy_above_hull_meV_per_atom": 43, "magnetic_order": "none"}, "notes_on_the_results": {"notes": ["Of the 11.1 that the ions add to the mean permittivity, 3.14 comes from the vibration at 309 cm⁻¹ (kinetic energy 76% O and 17% Zr), 2.38 from that at 245 cm⁻¹ (47% O, 28% Ca and 25% Y) and 1.67 from that at 376 cm⁻¹ (91% O). The lowest vibration that adds 0.1 or more is at 229 cm⁻¹ (39% Y, 28% Ca, 18% Zr and 15% O), and adds 0.21. The polar vibrations' mean frequency, weighted by what each adds and taken over inverse squares, is 297 cm⁻¹.", "The lowest optical vibration's kinetic energy is 66% Y, 21% Zr and 11% Ca, and the highest one's 100% O."]}, "run_times": {"this_property": ["r²SCAN DFPT Γ-point phonons, permittivity and Born charges with their ground state (10 atoms, 4×4×4 k-mesh, further k-points of its own for the field's response): 19 s on 16 vCPUs (AMD EPYC)."]}}